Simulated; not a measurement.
{"formula": "K3HPo", "space_group": "Pm-3m", "property": "refractive index and optical absorption", "method": {"name": "r²SCAN+rVV10 by independent particles, moved to HSE06's gap, without excitons, local fields, phonons or spin–orbit coupling", "program": "dft", "known_error": "In our tests on 54 crystals with direct gaps over 1.2 eV, it missed the refractive index measured below the gap by 3% on average, while Abbe numbers were about a quarter too high, and absorption near the edge was often only half the measured."}, "notes": ["The onsets share the error of HSE06's gap. We have no test against measurement on compounds of Po or At, and in our tests on 56 of Tl, Pb or Bi, HSE06 without spin–orbit coupling missed the measured gap by 0.5 eV on average, and was usually too wide.", "The remaining notes are on the crystal's structure and ground state.", "Nearly all the compounds of Po from which the hull is built are copies of like elements' compounds, so a missing competing phase is likelier than usual.", "Without spin–orbit coupling, the gap in r²SCAN+rVV10 of a compound of Pb, Bi or Po can be far wider than the real one, as it is in PbTe and Bi₂Te₃.", "With spin–orbit coupling a gap in r²SCAN+rVV10 is usually too narrow, so it needn't be nearer the real one than the gap without."], "caution": "Some of these results are doubtful; see the notes after them.", "values": {"refractive_index_at_long_wavelengths": 2.02, "electronic_permittivity": 4.1, "refractive_index_at_589_nm": 2.16, "abbe_number": 9.4, "onset_of_direct_absorption_at_1_per_μm_eV": 3.38, "onset_above_band_gap_eV": 0.01, "onset_of_direct_absorption_at_10_per_μm_eV": 3.63, "direct_absorption_at_589_nm_per_μm": 0, "efficiency_of_an_ideal_solar_cell_0.5_μm_thick_by_direct_absorption_percent": 1.8}, "structure": {"cell": {"a": 5.375}, "sites": [["K", "3c", 0, 0.5, 0.5], ["H", "1b", 0.5, 0.5, 0.5], ["Po", "1a", 0, 0, 0]], "relaxed_in": "r²SCAN+rVV10", "starting_structure": "a guess, made by putting other elements into another crystal's structure, with its cell estimated from like compounds, by learned potentials and a fit to DFT's volumes"}, "ground_state": {"method": "r²SCAN+rVV10", "program": "dft", "energy_above_hull_meV_per_atom": 0, "magnetic_order": "none"}, "notes_on_the_results": {"notes": ["Every transition is moved up by 0.24 eV, which makes the least direct gap 3.37 eV, as in HSE06. That is also its band gap.", "The transition across r²SCAN+rVV10's least direct gap, at Γ, is allowed: its Kane energy 2|p|²/m is 6.46 eV, as a mean over polarisations. That is summed over the 3 transitions within about 0.03 eV of the lowest.", "Up to 10 eV, the mean ε₂, smoothed by 0.1 eV, has peaks of 7.9 at 4.8 eV, 6.6 at 5.9 eV and 1.9 at 8.8 eV.", "Spin–orbit coupling, which is left out, narrows the least direct gap by 0.65 eV, and may move the onsets by as much. The Abbe number would be lower, with the edge so near to blue light. A solar cell's efficiency could be far from this one."]}, "run_times": {"this_property": ["HSE06 single point (5 atoms, 32 k-points): 5 s on 16 vCPUs (Intel Xeon).", "r²SCAN+rVV10 single point with independent-particle optics, 2 runs (5 atoms, 108 k-points): 8 s (1 k-point for the optics, 12 empty bands) and 25 s (28 empty bands, k·p interpolation between the k-points) on 4 vCPUs (Intel Xeon).", "Together these used 3.5 vCPU-minutes."]}}